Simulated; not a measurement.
{"formula": "Y2PdZn2", "space_group": "C2/m", "property": "Bader charges", "method": {"name": "r²SCAN, with Bader's analysis of the density", "program": "our DFT code", "known_error": "In our tests on over 100 crystals, our DFT code's and VASP's mean charges of an element differed by 0.01 e in the median, and by about 0.3 e at most, in perchlorates, where our DFT code's match a calculation with all the electrons."}, "notes": ["Sites are numbered by element in the order of the structure's list, and are given only where an element's atoms differ by 0.05 e or more.", "A Bader charge is not an oxidation state: in a salt it's usually smaller, and in an alloy it also counts how the atoms share the space.", "Our own script averages the atoms' charges, and gives any maximum of the density on a bond between two like atoms of a non-metal or metalloid to those atoms.", "Electrons between the atoms, as in an electride, count as an atom's unless the density has a maximum there."], "structure": {"cell": {"a": 10.038, "b": 4.387, "c": 10.539, "beta": 114.27}, "sites": [["Y", "4i", 0.0118, 0, 0.3352], ["Y", "4i", 0.1951, 0, 0.1148], ["Pd", "4i", 0.2776, 0, 0.6619], ["Zn", "4i", 0.3556, 0, 0.4416], ["Zn", "4i", 0.4857, 0, 0.1124]], "relaxed_in": "r²SCAN", "starting_structure": "a calculated one from the Alexandria database"}, "values": {"mean_charges_e": {"Y": 1.58, "Pd": -1.44, "Zn": -0.86}, "charges_of_unlike_sites_e": {"Y1": 1.62, "Y2": 1.53, "Zn1": -0.41, "Zn2": -1.31}, "mean_basin_volumes_Å3": {"Y": 17.5, "Pd": 25.3, "Zn": 22.8}}, "ground_state": {"method": "r²SCAN", "program": "our DFT code", "energy_above_hull_meV_per_atom": 61, "magnetic_order": "none"}, "run_times": {"this_property": ["Our DFT code, r²SCAN single point with Bader charges (10 atoms, 480 k-points): 19 s on 16 vCPUs (AMD EPYC)."]}}